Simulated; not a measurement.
{"material": "amorphous Lu₀.₇Y₀.₃O₁.₅ on GaN", "family": "amorphous insulators on GaN and silicon carbide", "design": {"channel": "GaN", "host": "Lu", "guest": "Y", "share": 0.3, "nitrogen": 0}, "what": "one cell of amorphous Lu₀.₇Y₀.₃O₁.₅", "formula": "Lu28Y12O60", "method": "Quenched from the melt with the learned potential PET-MAD, which also gave the vibrations, and relaxed with its cell in r²SCAN (our DFT code). The gap with vibrations is from one snapshot, so its difference from the gap at rest is noisy. A gap is at Γ. It passes over one filled level for every 20 anions, and up to as many empty ones that are spread over fewer than ten atoms. The optical permittivity is from r²SCAN in VASP.", "check_against_measurements": {"summary": "Barriers for holes were compared with 18 photoemission values from three groups, mostly of simple oxides on GaN. A change of insulator within one group's values was 0.63 eV off, against 1.03 eV for predicting no change, but among the metal oxides alone it was hardly better than predicting no change. Barriers for electrons failed the same check (1.6 eV off, no better than no change), and oxynitrides, the interface's own dipole and the other properties are unchecked.", "properties": {"barrier for holes": {"bar": "missed, with an error in a change of 0.63 eV, where 0.5 was allowed and predicting no change gives 1.03", "least_change_taken_as_resolved": "0.65 eV"}}, "failed": {"barrier for electrons": "an error in a change of 1.63 eV, against a bar of 0.50 and 1.60 for predicting no change"}}, "known_limit": "Against 12 measured cases on GaN and SiC, ten of this method's conduction edges were within about 0.8 eV, as often high as low. MgO's was about 3 eV too low, and that of an oxide of Al and Ti 1.5 eV too high. So a change in the barrier for electrons between insulators was no better than predicting none.", "caveats": ["By our own rule, a cell is partly crystallised if its cations' strongest Bragg peak is over half a perfect crystal's. Glassy ones have 0.15 to 0.4 of it, and some lie between.", "The hybrid's gaps of these glasses can miss those of real films by about 2 eV either way. Silica's is 9.9 eV against a measured 8.9 (Afanas'ev and Stesmans, 2000), and MgO's barriers on GaN are 2.3 eV for holes and 0.1 for electrons, against a measured 1.2 and 2.8 (Supardan and colleagues, 2019)."], "quench_ps": 14.1, "partly_crystallised": false, "density_g_cm3": 8.029, "optical_permittivity_zz": 3.719, "gap_ev": {"r2scan": 3.979, "hse06": 5.049, "dielectric_dependent_pbe0": 5.953, "dielectric_dependent_pbe0_with_vibrations": 5.837}, "cations": {"Lu": {"anions_around": 6.107, "median_bond_angstrom": 2.231}, "Y": {"anions_around": 6.25, "median_bond_angstrom": 2.28}}, "largest_force_left_ev_angstrom": 0.061, "structure_from_learned_potential": {"lattice_angstrom": [[11.27, 0.0, 0.0], [0.0, 11.27, 0.0], [0.0, 0.0, 11.27]], "sites_fractional": [["O", 0.8254, 0.7197, 0.3176], ["Lu", 0.9385, 0.7889, 0.4572], ["Lu", 0.5127, 0.879, 0.7654], ["Lu", 0.6969, 0.1226, 0.2982], ["O", 0.0374, 0.6427, 0.5237], ["O", 0.2019, 0.377, 0.9901], ["O", 0.7374, 0.2087, 0.8932], ["Lu", 0.5893, 0.9027, 0.1588], ["Lu", 0.638, 0.8925, 0.5177], ["Y", 0.6865, 0.6852, 0.9692], ["O", 0.2853, 0.0661, 0.3222], ["O", 0.459, 0.9785, 0.5472], ["Lu", 0.1698, 0.62, 0.3892], ["Lu", 0.0462, 0.4597, 0.9142], ["O", 0.9254, 0.5805, 0.7879], ["O", 0.9935, 0.9456, 0.3315], ["O", 0.1302, 0.3322, 0.5807], ["O", 0.5865, 0.5303, 0.0384], ["Lu", 0.9239, 0.5757, 0.2128], ["O", 0.5338, 0.017, 0.3017], ["Lu", 0.9333, 0.0779, 0.4629], ["Lu", 0.0102, 0.4902, 0.6376], ["O", 0.7716, 0.4699, 0.2839], ["O", 0.3653, 0.6123, 0.9696], ["O", 0.0569, 0.7109, 0.2538], ["Y", 0.9022, 0.8501, 0.1865], ["O", 0.1734, 0.0777, 0.5746], ["Y", 0.9348, 0.297, 0.2404], ["O", 0.259, 0.7888, 0.4624], ["Lu", 0.253, 0.6775, 0.8303], ["O", 0.2998, 0.3132, 0.2789], ["O", 0.0913, 0.8275, 0.7809], ["Lu", 0.189, 0.4283, 0.1724], ["O", 0.9856, 0.4341, 0.0966], ["O", 0.1609, 0.5146, 0.7583], ["O", 0.5255, 0.0635, 0.0747], ["O", 0.517, 0.5186, 0.2591], ["Lu", 0.3871, 0.9118, 0.3775], ["O", 0.2746, 0.0913, 0.0721], ["O", 0.1675, 0.1362, 0.8378], ["O", 0.7841, 0.7763, 0.816], ["Y", 0.1068, 0.9746, 0.9208], ["Lu", 0.218, 0.209, 0.4436], ["O", 0.6267, 0.7224, 0.1646], ["Y", 0.2981, 0.4129, 0.6583], ["O", 0.9763, 0.3376, 0.7809], ["Lu", 0.1182, 0.0516, 0.2178], ["O", 0.3868, 0.8368, 0.1704], ["O", 0.5637, 0.271, 0.3114], ["Lu", 0.8399, 0.9408, 0.7152], ["O", 0.0574, 0.1828, 0.3468], ["O", 0.394, 0.5646, 0.7274], ["Y", 0.6297, 0.3875, 0.1583], ["O", 0.8228, 0.4524, 0.6], ["O", 0.7924, 0.7852, 0.5698], ["O", 0.6429, 0.2618, 0.604], ["O", 0.8241, 0.2327, 0.3932], ["O", 0.3368, 0.8045, 0.7052], ["O", 0.4201, 0.2996, 0.7993], ["Lu", 0.3868, 0.9451, 0.0024], ["O", 0.652, 0.5503, 0.8204], ["O", 0.4681, 0.2961, 0.0493], ["O", 0.7654, 0.997, 0.4252], ["O", 0.5468, 0.8368, 0.9553], ["O", 0.0002, 0.1547, 0.1085], ["Lu", 0.8414, 0.1114, 0.0224], ["Lu", 0.6516, 0.6365, 0.3383], ["Lu", 0.1863, 0.7419, 0.1091], ["Y", 0.7938, 0.2877, 0.7272], ["O", 0.9142, 0.9826, 0.8927], ["Lu", 0.4161, 0.1634, 0.21], ["Y", 0.5557, 0.176, 0.9258], ["O", 0.5294, 0.7728, 0.405], ["Lu", 0.449, 0.6413, 0.1346], ["O", 0.105, 0.6395, 0.9738], ["Lu", 0.7168, 0.3763, 0.4671], ["O", 0.2708, 0.5933, 0.2122], ["O", 0.3096, 0.526, 0.4908], ["Lu", 0.1777, 0.89, 0.6148], ["Y", 0.4229, 0.6784, 0.5672], ["O", 0.7621, 0.9853, 0.1495], ["Lu", 0.291, 0.2305, 0.9373], ["O", 0.5884, 0.5209, 0.4869], ["O", 0.3796, 0.2735, 0.5333], ["O", 0.0718, 0.9015, 0.0992], ["O", 0.0606, 0.4652, 0.3124], ["O", 0.8936, 0.1353, 0.652], ["O", 0.7622, 0.2371, 0.1505], ["Y", 0.4834, 0.4827, 0.8807], ["O", 0.9867, 0.9245, 0.5807], ["O", 0.8669, 0.6977, 0.0558], ["O", 0.5804, 0.7476, 0.6518], ["Lu", 0.7432, 0.6335, 0.6831], ["Lu", 0.069, 0.1928, 0.6938], ["Lu", 0.9582, 0.7329, 0.8835], ["O", 0.6541, 0.9911, 0.6917], ["Y", 0.4898, 0.1498, 0.6368], ["O", 0.2497, 0.8393, 0.9516], ["O", 0.4381, 0.0507, 0.8338], ["Y", 0.4363, 0.411, 0.3939]]}, "structure_after_r2scan": {"lattice_angstrom": [[11.382, 0.212, 0.157], [0.212, 11.1, -0.007], [0.157, -0.007, 11.345]], "sites_fractional": [["O", 0.8214, 0.7241, 0.3216], ["Lu", 0.9325, 0.7929, 0.461], ["Lu", 0.5031, 0.8757, 0.7694], ["Lu", 0.6989, 0.1213, 0.2999], ["O", 0.0421, 0.6493, 0.5225], ["O", 0.2041, 0.3739, 0.9859], ["O", 0.7382, 0.2049, 0.8953], ["Lu", 0.5945, 0.9028, 0.1595], ["Lu", 0.6369, 0.8917, 0.5218], ["Y", 0.6937, 0.6826, 0.9767], ["O", 0.2862, 0.0662, 0.3213], ["O", 0.4601, 0.983, 0.546], ["Lu", 0.1743, 0.6233, 0.3872], ["Lu", 0.0484, 0.4613, 0.9155], ["O", 0.9242, 0.5903, 0.7882], ["O", 0.9941, 0.9484, 0.3351], ["O", 0.1286, 0.3359, 0.5834], ["O", 0.59, 0.5298, 0.0261], ["Lu", 0.9262, 0.5775, 0.2155], ["O", 0.5369, 0.0163, 0.3015], ["Lu", 0.9332, 0.0841, 0.4679], ["Lu", 0.0126, 0.4986, 0.6382], ["O", 0.7745, 0.4687, 0.2804], ["O", 0.3629, 0.6059, 0.9684], ["O", 0.0557, 0.7123, 0.2533], ["Y", 0.9076, 0.8539, 0.1919], ["O", 0.1598, 0.0786, 0.5691], ["Y", 0.9323, 0.2986, 0.238], ["O", 0.2622, 0.789, 0.4608], ["Lu", 0.2539, 0.6763, 0.8283], ["O", 0.3018, 0.3143, 0.2775], ["O", 0.0995, 0.8259, 0.7829], ["Lu", 0.1926, 0.4257, 0.1693], ["O", 0.9836, 0.4344, 0.0949], ["O", 0.161, 0.5175, 0.7569], ["O", 0.5252, 0.0588, 0.0723], ["O", 0.5181, 0.518, 0.2513], ["Lu", 0.3899, 0.9109, 0.3796], ["O", 0.2728, 0.0949, 0.0753], ["O", 0.1598, 0.1379, 0.8365], ["O", 0.7752, 0.78, 0.8246], ["Y", 0.1092, 0.9731, 0.9201], ["Lu", 0.2149, 0.2118, 0.4437], ["O", 0.6286, 0.7172, 0.1625], ["Y", 0.2984, 0.4115, 0.6565], ["O", 0.9682, 0.3471, 0.786], ["Lu", 0.1207, 0.0511, 0.2192], ["O", 0.3919, 0.8363, 0.1785], ["O", 0.5596, 0.267, 0.2995], ["Lu", 0.8313, 0.9532, 0.7172], ["O", 0.0576, 0.1878, 0.3459], ["O", 0.3974, 0.5575, 0.7261], ["Y", 0.6297, 0.3837, 0.1493], ["O", 0.8279, 0.4659, 0.5938], ["O", 0.792, 0.7902, 0.5819], ["O", 0.6463, 0.2719, 0.6104], ["O", 0.8214, 0.2325, 0.3913], ["O", 0.3367, 0.8037, 0.7015], ["O", 0.4196, 0.291, 0.7894], ["Lu", 0.384, 0.9404, 0.0132], ["O", 0.6699, 0.499, 0.804], ["O", 0.4778, 0.298, 0.0347], ["O", 0.7659, 0.9979, 0.4342], ["O", 0.5429, 0.8259, 0.9576], ["O", 0.9997, 0.1507, 0.108], ["Lu", 0.8439, 0.1108, 0.0229], ["Lu", 0.6521, 0.6326, 0.3326], ["Lu", 0.1836, 0.7353, 0.105], ["Y", 0.7802, 0.3238, 0.7454], ["O", 0.9162, 0.9717, 0.8934], ["Lu", 0.4174, 0.1616, 0.2093], ["Y", 0.5587, 0.1617, 0.9186], ["O", 0.5352, 0.7727, 0.4113], ["Lu", 0.4498, 0.6423, 0.1271], ["O", 0.1016, 0.6426, 0.9711], ["Lu", 0.7215, 0.3807, 0.4739], ["O", 0.273, 0.5909, 0.2098], ["O", 0.31, 0.5269, 0.4911], ["Lu", 0.173, 0.8879, 0.6123], ["Y", 0.4292, 0.6727, 0.5664], ["O", 0.7631, 0.9861, 0.1508], ["Lu", 0.2914, 0.2195, 0.9278], ["O", 0.5802, 0.5172, 0.4784], ["O", 0.3792, 0.2714, 0.5266], ["O", 0.0736, 0.9023, 0.0997], ["O", 0.0642, 0.467, 0.3078], ["O", 0.8876, 0.1429, 0.6564], ["O", 0.766, 0.2357, 0.1524], ["Y", 0.4865, 0.4713, 0.877], ["O", 0.9817, 0.9241, 0.5864], ["O", 0.8688, 0.7033, 0.0599], ["O", 0.5801, 0.7406, 0.6579], ["Lu", 0.7466, 0.6363, 0.6917], ["Lu", 0.0585, 0.198, 0.6965], ["Lu", 0.9555, 0.7448, 0.8841], ["O", 0.6407, 0.9967, 0.7007], ["Y", 0.4962, 0.156, 0.6333], ["O", 0.2535, 0.8368, 0.9535], ["O", 0.4229, 0.0462, 0.8472], ["Y", 0.437, 0.41, 0.3874]]}, "run_times": ["r²SCAN and HSE06 on the channel's crystal in our DFT code (4 atoms): 11 s on 16 vCPUs (Intel Xeon).", "melt, quench and vibrations of the glass with PET-MAD, 6 runs (100 atoms): 1,653 to 2,223 s each on 4 vCPUs (AMD EPYC).", "r²SCAN relaxation of the glass in our DFT code, 6 runs (100 atoms): 306 to 898 s each on 16 vCPUs (AMD EPYC, Intel Xeon).", "levels of the glass in our DFT code, once with HSE06 and twice with dielectric-dependent PBE0, 6 runs (100 atoms): 467 to 978 s each on 16 vCPUs (AMD EPYC, Intel Xeon).", "melt and quench of the insulator on the channel with PET-MAD, 10 runs (277 atoms): 701 to 1,663 s each on 16 vCPUs (AMD EPYC, Intel Xeon).", "r²SCAN relaxation of the stack in our DFT code, 10 runs (367 atoms): 334 to 920 s each on 16 vCPUs (AMD EPYC, Intel Xeon)."]}